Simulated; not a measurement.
{"formula": "Li5AlO4", "space_group": "Pbca", "property": "spin–orbit splittings at the band edges", "method": {"name": "r²SCAN with spin–orbit coupling", "program": "dft", "known_error": "In our tests on 11 semiconductors with no atom heavier than tellurium, r²SCAN's split-off energies were typically 5% under the measured ones (in Carrier and Wei, arXiv:cond-mat/0403409), while its gaps are usually too narrow, and its spin splittings have had only one test against measurement (Sakano et al., arXiv:1205.3005)."}, "notes": ["The bands, and so the gap, were made self-consistent with spin–orbit coupling, with no atom moved.", "The crystal has an inversion, which with time reversal keeps every level twofold, so no band's spins are split.", "Coordinates of k are in the reciprocal axes of the conventional cell.", "The remaining notes are on the crystal's structure and ground state.", "The gap in r²SCAN is typically 20 to 30% too narrow, by our tests."], "structure": {"cell": {"a": 8.909, "b": 9.066, "c": 9.032}, "sites": [["Li", "8c", 0.0992, 0.1445, 0.1269], ["Li", "8c", 0.1026, 0.6589, 0.8816], ["Li", "8c", 0.1315, 0.621, 0.1466], ["Li", "8c", 0.1384, 0.1018, 0.3856], ["Li", "8c", 0.1669, 0.6196, 0.6058], ["Al", "8c", 0.1162, 0.123, 0.8559], ["O", "8c", 0.0005, 0.2425, 0.9632], ["O", "8c", 0.0061, 0.5104, 0.7474], ["O", "8c", 0.2321, 0.243, 0.7519], ["O", "8c", 0.2387, 0.038, 0.9855]], "relaxed_in": "r²SCAN", "starting_structure": "a calculated one from the Materials Project"}, "values": {"r²SCAN_gap_without_the_coupling_eV": 5.62, "r²SCAN_gap_with_the_coupling_eV": 5.62, "valence_top_at": "zone-boundary point k = (0, 0, 0.5)", "conduction_bottom_at": "Γ", "valence_spin_splitting_meV": 0, "valence_spin_splitting_coefficient_α_eV_Å": 0, "conduction_spin_splitting_meV": 0, "conduction_spin_splitting_coefficient_α_eV_Å": 0}, "ground_state": {"method": "r²SCAN", "program": "dft", "energy_above_hull_meV_per_atom": 0, "magnetic_order": "none"}, "notes_on_the_results": {"notes": ["Without the coupling, neither edge is a threefold level that lies clear of the other bands, so no split-off energy is given."]}, "run_times": {"this_property": ["r²SCAN+SOC single point with band energies (80 atoms, 3×3×3 k-mesh, with a search for the band edges over many further k-points): 42 s on 16 vCPUs (AMD EPYC)."]}}